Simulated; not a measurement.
{"formula": "Cu2MnCl6", "space_group": "P2_1/c", "property": "magnetic ground state among collinear orders", "method": {"name": "r²SCAN+U (U = 3 eV on Cu and 1.7 eV on Mn)", "program": "dft", "known_error": "On oxides and halides with a U in our tests, it told rightly whether a magnet has a net moment or is an antiferromagnet in 158 of 184, missed measured ordered moments by 0.3 μB on average, and gave an order to 10 of 11 that really have none. Its competing phases and elements may have used any of our builds. Put on one zero, their energies agreed within 0.13 meV per atom in nine of ten, but about one magnetic run in fifty ended in another state."}, "notes": ["The moments are spins alone, and a site's is that within a sphere whose radius is about 0.4 of its atom's shortest bond.", "A label such as Cl1 counts that element's sites, in the structure's order.", "In our tests on five chlorides and bromides, the gap in r²SCAN with a U was up to 1.5 eV too narrow.", "Where Cu is beyond divalent, the gap and the moments can be false: r²SCAN with a U gave both to LaCuO₃, whose films are paramagnetic metals (Wang et al., arXiv:2504.07369, 2025)."], "caution": "Some of these results are doubtful; see the notes after them.", "structure": {"cell": {"a": 6.162, "b": 5.711, "c": 11.989, "beta": 113.8}, "sites": [["Cu", "4e", 0.3417, 0.0139, 0.8317], ["Mn", "2a", 0, 0, 0], ["Cl", "4e", 0.047, 0.243, 0.8433], ["Cl", "4e", 0.3158, 0.7659, -0.0208], ["Cl", "4e", 0.362, 0.2335, 0.1795]], "relaxed_in": "r²SCAN+U (U = 3 eV on Cu and 1.7 eV on Mn)", "starting_structure": "a calculated one from the Alexandria database"}, "values": {"magnetic_order": "antiferromagnetic", "kind_of_order_is_decided_in_this_method": true, "net_moment_μB_per_formula_unit": 0.0, "site_moments_μB": {"Cu": [0.56, -0.56], "Mn": [4.41, -4.41], "Cl1": [0.11, -0.11], "Cl2": [0.11, -0.11]}, "list_of_orders": [{"order": "the ground state's order (spins opposed in none of the Cu–Mn pairs at 3.47 Å, none of the Cu–Cu pairs at 3.74 Å, all at 4.33 Å, all at 4.79 Å and all of the Mn–Mn pairs at 6.63 Å)", "energy_meV_per_magnetic_atom": -28}, {"order": "spins opposed in none of the Cu–Mn pairs at 3.47 Å, all of the Cu–Cu pairs at 3.74 Å, all at 4.33 Å, none at 4.79 Å and none of the Mn–Mn pairs at 6.63 Å", "energy_meV_per_magnetic_atom": -24}, {"order": "spins opposed in all of the Cu–Mn pairs at 3.47 Å, all of the Cu–Cu pairs at 3.74 Å, all at 4.33 Å, none at 4.79 Å and none of the Mn–Mn pairs at 6.63 Å", "energy_meV_per_magnetic_atom": -21}, {"order": "Cu opposed to Mn (spins opposed in all of the Cu–Mn pairs at 3.47 Å, none of the Cu–Cu pairs at 3.74 Å, none at 4.33 Å, none at 4.79 Å and none of the Mn–Mn pairs at 6.63 Å)", "energy_meV_per_magnetic_atom": -10.2}, {"order": "parallel spins", "energy_meV_per_magnetic_atom": 0}]}, "ground_state": {"method": "r²SCAN+U", "program": "dft", "energy_above_hull_meV_per_atom": 71}, "notes_on_the_results": {"notes": ["By their coarse meshes of k-points, the list's energies can be several meV off.", "The crystal's relaxation moved far from the starting structure.", "Spins are parallel out to 3.73 Å, and opposed in all of the Cu–Cu pairs at 4.35 Å and in all of the Cu–Mn pairs at 4.60 Å. The spins form alternating (010) layers, 2.9 Å apart.", "This is the lowest state found from 24 collinear starts. The list's distances and energies, per Cu or Mn atom, are from rougher runs with fewer k-points, on the structure relaxed from parallel spins. With the two compared states relaxed and with the full k-points, this state lies 30 meV per Cu or Mn atom below parallel spins. The list leaves out further states, from −21 up. In the list, the states at −10.2 and 0 are metals.", "The electrons with a U may settle in several states, and this is the lowest that a search found in this cell."]}}